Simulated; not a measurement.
{"formula": "CsCeCr2O8", "space_group": "C2/m", "property": "Bader charges", "method": {"name": "r²SCAN+U (U = 1 eV on Ce and 1 eV on Cr), with Bader's analysis of the density", "program": "our DFT code", "known_error": "In our tests on over 100 crystals, our DFT code's and VASP's mean charges of an element differed by 0.01 e in the median, and by about 0.3 e at most, in perchlorates, where our DFT code's match a calculation with all the electrons."}, "notes": ["Sites are numbered by element in the order of the structure's list, and are given only where an element's atoms differ by 0.05 e or more.", "A Bader charge is not an oxidation state: in a salt it's usually smaller, and in an alloy it also counts how the atoms share the space.", "Our own script averages the atoms' charges, and gives any maximum of the density on a bond between two like atoms of a non-metal or metalloid to those atoms.", "The remaining notes are on the crystal's structure and ground state.", "In our tests on UO₂, CeO₂ and CeF₃, the gap in r²SCAN+U was about 1 to 3 eV too narrow (against the measured gaps in Chen and Kaltsoyannis, J. Phys. Chem. C 126, 11426, 2022; Lukens et al., Chemical Science, 2023; and Itoh et al., Journal of Luminescence, 2009).", "r²SCAN+U can choose the wrong magnetic order, or give one to a crystal that really has none."], "caution": "The crystal's structure or ground state is in some doubt; see the notes after the results.", "structure": {"cell": {"a": 9.247, "b": 5.903, "c": 8.916, "beta": 95.28}, "sites": [["Cs", "2a", 0, 0, 0], ["Ce", "2c", 0, 0, 0.5], ["Cr", "4i", 0.3843, 0, 0.7123], ["O", "4i", 0.253, 0, 0.5745], ["O", "4i", 0.3214, 0, 0.8736], ["O", "8j", 0.0155, 0.2698, 0.3036]], "relaxed_in": "r²SCAN+U (U = 1 eV on Ce and 1 eV on Cr)", "starting_structure": "a calculated one from the Alexandria database"}, "values": {"mean_charges_e": {"Cs": 0.93, "Ce": 2.28, "Cr": 2.21, "O": -0.95}, "charges_of_unlike_sites_e": {"O1": -0.98, "O2": -0.83, "O3": -1.0}, "mean_basin_volumes_Å3": {"Cs": 37.4, "Ce": 18.8, "Cr": 7.4, "O": 19.0}}, "ground_state": {"method": "r²SCAN+U", "program": "our DFT code", "energy_above_hull_meV_per_atom": 50, "magnetic_order": "ferromagnetic", "kind_of_order_is_decided_in_this_method": false}, "notes_on_the_results": {"notes": ["The basins leave out 8% of the cell, where the density is under 0.001 electrons per bohr³.", "The remaining notes are on the crystal's structure and ground state.", "The magnetic order is undecided, since the lowest states are too close to rank with confidence."]}, "run_times": {"this_property": ["Our DFT code, r²SCAN+U single point with Bader charges (12 atoms, 224 k-points, spin-polarised): 62 s on 16 vCPUs (Intel Xeon)."]}}